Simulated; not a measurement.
{"step": "CHCHCO* → CCHCO* + H*", "face": "Ni(111)", "about": "Part of a network of reactions for the thermal atomic layer deposition of Ni on itself. The slab was cut from the crystal at rev-vdW-DF2's lattice (a = 3.497 Å), and is 6.1 Å thick, with its lowest 50% of atoms held. It's a magnet in rev-vdW-DF2, with up to 0.7 μB on an atom, and the learned potentials that proposed its structures take no spin. In rev-vdW-DF2's tests of this slab with Cl, CO and an adatom, a finer k-mesh than the energies' moved an energy of adsorption by up to 0.01 eV (0.8%), a wider cell (where the site was the same) by 0.007 eV (0.4%), and more held layers by 0.01 eV (0.6%), where the percentages are of those energies' mean size. r²SCAN+rVV10 makes the clean slab a stronger magnet than rev-vdW-DF2 does (0.81 μB an atom against 0.65), and can stand apart on it: counted from CH₄ and H₂, it puts a C atom 0.48 eV higher, against at most 0.13 on the pure metals without spin.", "method": "Plane-wave PAW DFT in our DFT code. rev-vdW-DF2 made the structures and vibrations, from starts that learned potentials proposed, and r²SCAN+rVV10, optB88-vdW and RPBE are single points on those structures. optB88-vdW is close kin to rev-vdW-DF2, so their agreement shows little, and RPBE has no dispersion, so it binds large fragments too weakly. A star marks what is adsorbed. Each fragment is alone in its cell on a clean face, where a film that grows is crowded and rough. Energies are electronic, with no zero-point energy unless they say so. The slab is Ni64, with its lowest 32 atoms held, in a cell of 0.85 nm² by 22.5 Å, with a dipole correction. Its k-mesh is 2×2 shifted for structures and 3×3 shifted for energies, which are extrapolated from a Gaussian smearing of 0.2 eV. Each energy had a search for lower electronic states. rev-vdW-DF2's also tested for a magnet, and the other methods have spin only where it found one. Wavenumbers are with the slab held still, so by the reduced mass the stretch of a bond to one of its atoms is too low, by up to about half where that atom is much the lighter. Reactants and products are each at their lowest found, and apart, from runs that aren't among those timed here. Atoms count as bonded within 1.22 times the sum of their covalent radii plus 0.1 Å, and hollows of different stacking aren't told apart.", "search": "The learned potential PET-MAD began 18 scans and 40 guesses with the bonds half made, and refined the lowest, which it also tried at 24 other places. Another learned potential climbed from 32 copies of the lowest tops. DFT tried 3 of the lowest paths, and a lower one may exist. Moves between sites and conformers are taken to be faster than the step. One calculator jumped between all these structures, which is the likely cause of any warning on its trajectory's energy.", "known_errors": ["Against 15 barriers of small molecules on Ru, Rh, Ir and NiAl, derived from measurements (three are those of functionals that match molecular beams, one of them RPBE), the mean absolute error was 0.41 eV (46% of the mean size) in rev-vdW-DF2, 0.50 (55%) in r²SCAN+rVV10, 0.35 (39%) in optB88-vdW and 0.16 (18%) in RPBE. On average rev-vdW-DF2 put the 7 from the gas 0.56 eV (77%) too low, the 5 splittings on the surface 0.29 eV (31%) too low and the 3 recombinations 0.28 eV (22%) too high. In rev-vdW-DF2, 29 differences between them of over 0.2 eV (0.87 on average) were 58% off, and 86% had the right sign. So rev-vdW-DF2 missed our pass mark (0.2 eV and 25%, with differences under 50% off and 85% right in sign). RPBE met it. Trends between faces are barely tested. No measured case had a halogen, a precursor or a large ligand, or was on Mo or a silicide.", "A random 162 steps were searched again on PET-MAD alone, about three times as hard and from another seed. In rev-vdW-DF2 its top was over 0.1 eV lower (about 14% of a typical barrier) in 24, and that much higher in 11. Only 10 of the lower ones were converged saddles that lead to the products, and those were at most 0.5 eV lower.", "As a test of the program alone, VASP made r²SCAN+rVV10 single points on the same structures for 1099 steps of smaller fragments without spin. Its barriers differed from our DFT code's by a mean 0.004 eV (0.6% of their mean size), and by at most 0.03."], "outcome": "The top is a saddle that was converged on DFT's forces, with a negative curvature along its mode. DFT relaxations from its two sides gave the structures before and after it. Those could stop at 0.05 eV/Å, so either may be a shelf and no true minimum.", "top_above_the_reactants_eV": {"rev-vdW-DF2": 0.67, "r²SCAN+rVV10": 0.71, "optB88-vdW": 0.73, "RPBE": 0.76, "range": "0.09 eV, 13% of their mean size (0.06 eV without RPBE)"}, "reaction_energy_eV": {"rev-vdW-DF2": 0.06, "r²SCAN+rVV10": 0.12, "optB88-vdW": 0.11, "RPBE": 0.14, "range": "0.08 eV, 74% of their mean size (0.06 eV without RPBE)", "signs": "agree"}, "rates": {"about": "By transition-state theory, at kT/h over the highest in free energy of the top and the two sides, with no tunnelling, diffusion or count of equivalent paths. Where two fragments meet, a constant is per site, and is to be multiplied by both coverages. The adsorbate's atoms vibrate harmonically on a rigid slab, with imaginary modes and those under 50 cm⁻¹ raised to that, which understates the entropy of what is loosely bound.", "°C": [200, 300, 400], "forward": {"rev-vdW-DF2_zero_point_change_to_the_top_eV": -0.13, "rev-vdW-DF2_prefactor_over_the_top_at_300_°C_per_s": "7.8e+12", "log10_rate_constant_per_s": {"rev-vdW-DF2": [7.0, 8.1, 8.9], "r²SCAN+rVV10": [6.6, 7.8, 8.6], "optB88-vdW": [6.4, 7.6, 8.5], "RPBE": [6.1, 7.3, 8.2], "range": [0.9, 0.8, 0.7], "range_without_RPBE": [0.6, 0.5, 0.4]}}, "backward": {"rev-vdW-DF2_zero_point_change_to_the_top_eV": -0.03, "rev-vdW-DF2_prefactor_over_the_top_at_300_°C_per_s": "1.5e+13", "log10_rate_constant_per_s": {"rev-vdW-DF2": [6.9, 8.1, 8.9], "r²SCAN+rVV10": [7.2, 8.3, 9.1], "optB88-vdW": [6.8, 8.0, 8.8], "RPBE": [6.9, 8.0, 8.8], "range": [0.4, 0.3, 0.3], "range_without_RPBE": [0.4, 0.3, 0.3]}}}, "in_rev-vdW-DF2": {"apart": {"CHCHCO*": "C to 3 Ni (×2); C to 1 Ni; O to 1 Ni", "CCHCO*": "C to 3 Ni (×2); C to 1 Ni; O to 1 Ni", "H*": "H to 3 Ni"}, "along_the_path": {"before": {"eV_against_the_top_on_the_structures_mesh": -0.67, "parting_C1–H2_Å": 1.12, "bonded": "C to 3 Ni (×2); C to 1 Ni; O to 1 Ni"}, "top": {"eV_against_the_top_on_the_structures_mesh": 0.0, "parting_C1–H2_Å": 1.78, "bonded": "C to 3 Ni (×2); H to 1 Ni; C to 1 Ni; O to 1 Ni"}, "after": {"eV_against_the_top_on_the_structures_mesh": -0.62, "parting_C1–H2_Å": 2.98, "bonded": "C to 3 Ni (×2); H to 3 Ni; C to 1 Ni; O to 1 Ni"}}, "at_the_top": {"bonds_to_the_slab_Å": {"C1–Ni(s)": [1.82, 1.83, 1.95], "H2–Ni(s)": [1.49], "C3–Ni(s)": [2.12], "C5–Ni(s)": [1.93, 2.11, 2.25], "O6–Ni(s)": [2.02]}, "own_bonds_Å": {"C1–C3": 1.41, "C3–H4": 1.1, "C3–C5": 1.45, "C5–O6": 1.28}, "bader_charge_e": -0.87, "bader_charges_e": {"C1": -0.38, "H2": -0.04, "C3": -0.05, "H4": 0.09, "C5": 0.53, "O6": -1.03}, "work_function_eV": {"clean": 5.33, "with_it": 5.14}, "d_band_centre_of_the_bonded_atoms_when_clean_eV": -1.46, "moment_of_the_cell_μB": {"clean": 41.45, "with_it": 39.28}, "largest_move_of_a_slab_atom_Å": 0.17, "wavenumbers_cm-1": "712i 156 209 266 276 283 394 420 473 542 636 796 1018 1146 1320 1357 1870 3032", "structure_Å": "C1 0.00 0.00 1.20; H2 1.46 0.93 1.63; C3 -1.06 0.32 2.06; H4 -1.00 1.02 2.91; C5 -2.36 -0.11 1.57; O6 -3.47 0.32 2.04; Ni(s) -1.30 0.87 0.03; Ni(s) 0.01 -1.40 0.02; Ni(s) 1.26 0.80 0.16; Ni(s) -3.81 0.81 0.11; Ni(s) -2.48 -1.35 0.10"}}, "run_times": ["a search for a fragment's poses with the learned potential PET-MAD (70 atoms): 743 s on 16 vCPUs (Intel Xeon).", "a search for a step's saddles with the learned potential PET-MAD (70 atoms): 1,092 s on 16 vCPUs (Intel Xeon).", "rev-vdW-DF2 search for a saddle and its ends in our DFT code, with the learned potential PET-MAD choosing the steps (70 atoms): 1,273 s on 16 vCPUs (AMD EPYC).", "rev-vdW-DF2 relaxation of a slab in our DFT code (64 atoms): 78 s on 16 vCPUs (AMD EPYC).", "rev-vdW-DF2 single point on a slab in our DFT code, with a search for lower electronic states, 3 runs (64 to 70 atoms): 145 to 322 s each on 16 vCPUs (AMD EPYC, Intel Xeon).", "r²SCAN+rVV10 single point on a slab in our DFT code, with a search for lower electronic states, 2 runs (64 to 70 atoms): 550 to 654 s each on 16 vCPUs (Intel Xeon).", "optB88-vdW single point on a slab in our DFT code, with a search for lower electronic states, 2 runs (64 to 70 atoms): 158 to 175 s each on 16 vCPUs (AMD EPYC).", "RPBE single point on a slab in our DFT code, with a search for lower electronic states, 2 runs (64 to 70 atoms): 111 to 316 s each on 16 vCPUs (AMD EPYC, Intel Xeon).", "searches for saddles and their ends with a learned potential, and not DFT (70 atoms): 7 s on one shared H100.", "rev-vdW-DF2 force constants of an adsorbate by finite differences in our DFT code (70 atoms): 2,673 s on 16 vCPUs (Intel Xeon)."]}